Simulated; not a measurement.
{"material": "I4/mcm Hf₂Ge(112) on Pm-3m NiAl(111)", "family": "joints between two conductors", "design": {"substrate": "NiAl", "film": "Hf2Ge", "fit": 1}, "method": "One abrupt interface between two stoichiometric slabs in vacuum, at 0 K, with the film strained to the substrate. Indices are on the axes of each space group's standard setting. Each crystal was relaxed beforehand in r²SCAN+rVV10 in VASP. The learned potential PET-MAD ranked its faces and endings, and with D3 chose the arrangement, and but for magnetic metals and some other magnets set the film's thinning and inner displacements and each slab's far face, which DFT holds as they are. r²SCAN+rVV10 in our DFT code (PAW, 480 eV, dipole correction) relaxed up to 6 Å on each side of the interface, and the same atoms of each slab alone, for up to three pairs of endings. The values are those of the pair with the highest work of separation less the cost of its two cuts, which is the potential's less what the bare slabs gain in DFT.", "check_against_measurements": {"summary": "The works were compared with published values for 30 pairs. The 6 pairs of solid elements, whose values rest on estimated surface energies, were 0.27 J/m² off (root mean square), but the 24 of a metal on a carbide, nitride or boride, mostly measured as liquid drops and then raised by 28% (the median by which the solid metals' calculated surface energies exceed their liquids' measured surface tensions), were 1.3 J/m² too high on average, and their differences hardly beat predicting none (1.15 against 1.26 J/m²). The work functions of 41 faces, nearly all of elements, were 0.31 eV off, and 0.11 eV too low on average. Works between other compounds, and the distance, are unchecked. About a fifth of the library was added after this comparison: most of its magnets, ordered alloys and semimetals, every crystal of over 24 atoms, and those with Pr, Nd or a noble gas.", "properties": {"work of separation": {"bar": "missed, with an error in a change of 1.18 J/m², against a bar of 0.45 and 1.44 for predicting no change", "least_change_taken_as_resolved": "1.45 J/m²"}, "contact potential": {"bar": "missed, with an error in a change of 0.41 eV, against a bar of 0.30 and 0.82 for predicting no change", "least_change_taken_as_resolved": "0.45 eV"}}}, "warnings": ["Nothing tests how far the two crystals would react in time, or whether this interface could be grown. Other faces, endings or oxygen contents can give very different values."], "caution": "Some of these results are doubtful; see the notes after them.", "substrate": {"formula": "NiAl", "space_group": "Pm-3m", "lattice_lengths_A": [2.857, 2.857, 2.857], "face": "(111)", "cells_in_the_ending": 1, "outer_planes_before_relaxing": "Ni, Al at 0.8 Å, Ni at 1.6 Å, Al at 2.5 Å", "on_the_relaxed_bare_face": "each element's outermost atom lies at a depth of 0.0 Å for Ni and 0.5 Å for Al", "bare_work_function_eV": 4.42}, "film": {"formula": "Hf2Ge", "space_group": "I4/mcm", "lattice_lengths_A": [6.576, 6.576, 5.258], "face": "(112)", "cells_in_the_ending": 1, "outer_planes_before_relaxing": "Hf, Hf₂Ge₂ at 0.7 Å, Hf at 1.4 Å, Hf at 2.3 Å", "on_the_relaxed_bare_face": "each element's outermost atom lies at a depth of 0.0 Å for Hf and 0.2 Å for Ge", "note": "The lattice lengths are the unstrained crystal's, and the bare levels the strained film's.", "bare_work_function_eV": 3.7}, "fit": "2 cells of Hf₂Ge(112) on 7 of NiAl(111), with [3-1-1] along [2-31], in 99.0 Å² and 170 atoms; the film is strained by +0.1% and −0.4% in the plane and +0.3% along its normal", "values": {"work_of_separation_J_per_m2": 3.6, "shortest_distance_across_A": 2.34, "contact_potential_eV": -0.72}, "standard_errors": {}, "definitions": {"work_of_separation_J_per_m2": "The energy to part the interface into two relaxed slabs, with the film still strained.", "shortest_distance_across_A": "The shortest distance between an atom of the substrate and one of the film.", "contact_potential_eV": "The film's work function less the substrate's, on the bare faces that join."}, "search": ["the learned potential PET-MAD, with D3's dispersion, relaxed 96 placings of 6 pairs of endings, and has a work of separation of 3.79 J/m² for this one", "NiAl ends, before relaxing and in one cell of its face, in Ni, Al at 0.8 Å, Ni at 1.6 Å, Al at 2.5 Å", "Hf₂Ge ends, before relaxing and in one cell of its face, in Hf, Hf₂Ge₂ at 0.7 Å, Hf at 1.4 Å, Hf at 2.3 Å"], "other_endings": ["in the same DFT with Hf₂Ge ending in Hf, Hf at 0.9 Å, Hf₂Ge₂ at 1.6 Å, Hf at 2.3 Å, which ranks 0.15 J/m² behind: contact potential −1.19 eV and work of separation 3.60 J/m², with a bare work function of 3.23 eV for Hf₂Ge and Ge–Ni nearest across (its joined cell's furthest atom, of Hf, moved 0.92 Å)", "in the same DFT with Hf₂Ge ending in Hf₂Ge₂, Hf at 0.7 Å, Hf at 1.6 Å, Hf₂Ge₂ at 2.3 Å, which ranks 0.47 J/m² behind: contact potential −0.67 eV and work of separation 3.29 J/m², with a bare work function of 3.75 eV for Hf₂Ge and Ge–Ni nearest across (its joined cell's furthest atom, of Ge, moved 2.16 Å; less sure, for a rearranged joined cell and the start of a reaction or of mixing)"], "bonding": "shortest distance across 2.34 Å (Ge–Ni, the film's atom first); contacts within 1.17 times their covalent radii and 0.7 Å of both atoms' shortest: Ge–Ni 8.1 per nm² at 2.34–2.79 Å, Ge–Al 4.0 per nm² at 2.46–2.74 Å, Hf–Ni 19.2 per nm² at 2.47–3.27 Å, Hf–Al 14.1 per nm² at 2.75–3.25 Å", "structure": {"cell_A": [[-2.02, 10.498, 0.0], [-8.082, -6.999, 0.0], [0.0, 0.0, 38.4]], "symbols": "Al Ni Al Ni Al Ni Al Ni Al Ni Al Ni Al Ni Al Ni Al Ni Al Ni Al Ni Al Ni Al Ni Al Ni Al Ni Al Ni Al Ni Al Ni Al Ni Al Ni Al Ni Al Ni Al Ni Al Ni Al Ni Al Ni Al Ni Al Ni Al Ni Al Ni Al Ni Al Ni Al Ni Al Ni Al Ni Al Ni Al Ni Al Ni Al Ni Al Ni Al Ni Al Ni Al Ni Al Ni Al Ni Al Ni Al Ni Al Ni Al Ni Hf Hf Hf Ge Ge Hf Hf Hf Hf Ge Ge Hf Hf Hf Hf Ge Ge Hf Hf Hf Hf Ge Ge Hf Hf Hf Hf Ge Ge Hf Hf Hf Hf Ge Ge Hf Hf Hf Hf Ge Ge Hf Hf Hf Hf Ge Ge Hf Hf Hf Hf Ge Ge Hf Hf Hf Hf Ge Ge Hf Hf Hf Hf Ge Ge Hf Hf Hf Hf Ge Ge Hf", "substrate_atoms": 98, "positions_from_the_learned_potential_A": [[-4.04, -2.33, 7.04], [-6.06, -3.5, 7.85], [-6.06, -1.17, 8.54], [-4.04, -2.34, 9.47], [-6.06, -3.5, 10.27], [-6.06, -1.17, 11.08], [-4.04, -2.33, 11.92], [-6.06, -3.51, 12.82], [-6.06, -1.19, 13.59], [-4.04, -2.34, 14.42], [-6.0, -3.49, 15.5], [-6.15, -1.15, 16.09], [-3.96, 8.57, 17.91], [-4.13, -2.47, 16.92], [-6.06, 1.17, 7.04], [-8.08, -0.0, 7.85], [-8.09, 2.33, 8.54], [-6.07, 1.16, 9.47], [-8.08, -0.0, 10.27], [-8.08, 2.33, 11.08], [-6.06, 1.16, 11.92], [-8.06, 0.01, 12.69], [-8.08, 2.36, 13.54], [-6.05, 1.18, 14.34], [-8.05, 0.02, 15.08], [-8.06, 2.42, 16.0], [-6.02, 1.14, 16.83], [-8.11, 0.17, 17.41], [-2.02, 1.17, 7.04], [-4.04, -0.0, 7.85], [-4.04, 2.33, 8.54], [-2.02, 1.16, 9.47], [-4.04, -0.0, 10.27], [-4.04, 2.33, 11.08], [-2.02, 1.16, 11.92], [-4.07, 0.01, 12.74], [-4.05, 2.35, 13.54], [-2.08, 1.19, 14.42], [-4.12, -0.07, 15.28], [-4.15, 2.31, 15.96], [-2.25, 1.4, 16.95], [-4.03, -0.09, 17.77], [-4.04, 4.66, 7.04], [-6.06, 3.5, 7.85], [-6.06, 5.83, 8.54], [-4.04, 4.66, 9.47], [-6.06, 3.5, 10.27], [-6.06, 5.83, 11.08], [-4.04, 4.66, 11.92], [-6.06, 3.52, 12.72], [-6.07, 5.84, 13.62], [-4.03, 4.71, 14.42], [-6.07, 3.5, 15.18], [-6.08, 5.65, 16.14], [-3.8, 4.49, 16.86], [-6.07, 3.44, 17.67], [-8.09, 4.66, 7.04], [-0.0, -0.0, 7.85], [-8.09, -4.67, 8.54], [-8.09, 4.66, 9.47], [-2.02, 10.5, 10.27], [-8.08, -4.67, 11.08], [-8.08, 4.66, 11.92], [-10.1, 3.5, 12.68], [-8.08, -4.66, 13.58], [-8.08, 4.71, 14.47], [-8.07, -6.96, 15.05], [-8.09, -4.67, 16.06], [-8.13, 4.62, 17.12], [-0.34, 0.07, 17.32], [-8.09, -2.33, 7.04], [-2.02, 3.5, 7.85], [-2.02, 5.83, 8.54], [-8.09, -2.34, 9.47], [-2.02, 3.5, 10.27], [-2.02, 5.83, 11.08], [-8.08, -2.33, 11.92], [-2.01, 3.47, 12.73], [-2.01, 5.8, 13.48], [-8.05, -2.37, 14.43], [-2.0, 3.49, 15.2], [-1.98, 5.86, 15.78], [-8.23, -2.28, 16.91], [-1.12, 3.05, 18.42], [-2.02, 8.16, 7.04], [-4.04, 7.0, 7.85], [-2.02, -1.17, 8.54], [-2.02, 8.16, 9.47], [-4.04, 7.0, 10.27], [-2.02, -1.17, 11.08], [-2.02, 8.16, 11.92], [-4.06, 6.98, 12.78], [-2.06, -1.16, 13.49], [-2.08, 8.14, 14.22], [-4.16, 7.01, 15.53], [-2.04, -1.02, 15.81], [-1.94, 8.24, 16.47], [-2.53, 6.63, 18.03], [-7.45, -2.29, 31.36], [-8.43, 0.91, 30.79], [-0.38, -0.21, 30.79], [-1.87, 5.61, 31.03], [-2.87, -1.39, 31.03], [-1.45, 2.91, 30.05], [-3.28, 7.45, 29.48], [-6.41, -3.29, 28.58], [-8.3, -1.12, 28.58], [-3.79, -2.2, 28.57], [-2.81, 4.82, 28.57], [-9.45, 2.11, 27.94], [-1.22, 3.12, 26.96], [-2.34, 6.35, 26.29], [-4.23, 8.53, 26.3], [-7.84, 0.44, 26.3], [-0.77, 0.44, 26.3], [-7.39, -2.23, 25.59], [-9.26, 2.27, 24.71], [-8.37, -4.99, 24.0], [-2.18, 4.18, 24.0], [-1.74, -0.41, 24.0], [-8.82, -0.41, 24.0], [-3.33, 7.41, 23.39], [-7.19, -2.07, 22.42], [-8.3, 1.15, 21.75], [-2.11, 10.36, 21.76], [-1.72, 5.7, 21.8], [-2.75, -1.25, 21.78], [-1.23, 3.06, 21.02], [-3.18, 7.5, 20.4], [-6.28, -3.33, 18.91], [-8.27, -1.08, 19.57], [-3.93, -2.01, 19.33], [-2.74, 4.73, 19.35], [-9.31, 2.1, 18.99], [-3.41, 1.21, 31.36], [-4.39, 4.41, 30.79], [-4.42, -3.71, 30.79], [-5.91, 2.12, 31.03], [-6.91, -4.89, 31.03], [-5.49, -0.59, 30.05], [-7.32, 3.95, 29.48], [-2.37, 0.2, 28.58], [-4.26, 2.38, 28.58], [-7.83, -5.7, 28.57], [-6.85, 1.33, 28.57], [-5.41, 5.61, 27.94], [-5.26, -0.38, 26.96], [-6.39, 2.85, 26.29], [-8.27, 5.03, 26.3], [-3.79, 3.94, 26.3], [-4.81, -3.06, 26.3], [-3.35, 1.27, 25.59], [-5.22, 5.77, 24.71], [-4.33, -1.49, 24.0], [-6.22, 0.68, 24.0], [-5.78, -3.91, 24.0], [-4.78, 3.09, 24.0], [-7.35, 3.94, 23.29], [-3.18, 1.43, 22.42], [-4.31, 4.66, 21.7], [-6.22, 6.86, 21.65], [-5.72, 2.28, 21.66], [-6.73, -4.7, 21.64], [-5.3, -0.37, 20.95], [-7.16, 4.09, 20.12], [-2.14, 0.28, 19.62], [-4.17, 2.43, 19.2], [-7.74, -5.66, 19.29], [-6.76, 1.33, 19.29], [-5.27, 5.91, 18.69]], "relaxed_positions_A": [[-4.04, -2.33, 7.04], [-6.06, -3.5, 7.85], [-6.06, -1.17, 8.54], [-4.04, -2.34, 9.47], [-6.06, -3.5, 10.27], [-6.06, -1.17, 11.08], [-4.04, -2.33, 11.92], [-6.05, -3.51, 12.87], [-6.05, -1.18, 13.59], [-4.04, -2.32, 14.45], [-5.99, -3.49, 15.51], [-6.13, -1.15, 16.08], [-3.96, 8.58, 17.94], [-4.13, -2.48, 16.95], [-6.06, 1.17, 7.04], [-8.08, -0.0, 7.85], [-8.09, 2.33, 8.54], [-6.07, 1.16, 9.47], [-8.08, -0.0, 10.27], [-8.08, 2.33, 11.08], [-6.06, 1.16, 11.92], [-8.05, 0.01, 12.71], [-8.08, 2.36, 13.56], [-6.05, 1.19, 14.37], [-8.04, 0.02, 15.09], [-8.05, 2.45, 16.03], [-6.01, 1.14, 16.88], [-8.1, 0.15, 17.42], [-2.02, 1.17, 7.04], [-4.04, -0.0, 7.85], [-4.04, 2.33, 8.54], [-2.02, 1.16, 9.47], [-4.04, -0.0, 10.27], [-4.04, 2.33, 11.08], [-2.02, 1.16, 11.92], [-4.05, 0.02, 12.76], [-4.04, 2.35, 13.56], [-2.07, 1.19, 14.43], [-4.11, -0.05, 15.29], [-4.15, 2.31, 15.99], [-2.23, 1.42, 16.99], [-3.99, -0.11, 17.77], [-4.04, 4.66, 7.04], [-6.06, 3.5, 7.85], [-6.06, 5.83, 8.54], [-4.04, 4.66, 9.47], [-6.06, 3.5, 10.27], [-6.06, 5.83, 11.08], [-4.04, 4.66, 11.92], [-6.05, 3.51, 12.75], [-6.06, 5.84, 13.63], [-4.01, 4.71, 14.42], [-6.06, 3.49, 15.21], [-6.07, 5.64, 16.15], [-3.79, 4.49, 16.88], [-6.06, 3.46, 17.71], [-8.09, 4.66, 7.04], [-0.0, -0.0, 7.85], [-8.09, -4.67, 8.54], [-8.09, 4.66, 9.47], [-2.02, 10.5, 10.27], [-8.08, -4.67, 11.08], [-8.08, 4.66, 11.92], [-10.09, 3.49, 12.69], [-8.07, -4.67, 13.58], [-8.08, 4.72, 14.49], [-8.07, -6.96, 15.06], [-8.07, -4.68, 16.06], [-8.11, 4.66, 17.17], [-0.31, 0.08, 17.33], [-8.09, -2.33, 7.04], [-2.02, 3.5, 7.85], [-2.02, 5.83, 8.54], [-8.09, -2.34, 9.47], [-2.02, 3.5, 10.27], [-2.02, 5.83, 11.08], [-8.08, -2.33, 11.92], [-2.01, 3.46, 12.75], [-2.0, 5.8, 13.48], [-8.03, -2.37, 14.43], [-1.98, 3.49, 15.23], [-1.96, 5.85, 15.79], [-8.19, -2.29, 16.91], [-1.11, 3.1, 18.45], [-2.02, 8.16, 7.04], [-4.04, 7.0, 7.85], [-2.02, -1.17, 8.54], [-2.02, 8.16, 9.47], [-4.04, 7.0, 10.27], [-2.02, -1.17, 11.08], [-2.02, 8.16, 11.92], [-4.06, 6.98, 12.82], [-2.06, -1.16, 13.5], [-2.09, 8.13, 14.23], [-4.15, 7.01, 15.56], [-2.03, -1.01, 15.83], [-1.92, 8.24, 16.49], [-2.57, 6.62, 18.03], [-7.46, -2.29, 31.42], [-8.43, 0.91, 30.84], [-0.38, -0.21, 30.84], [-1.87, 5.62, 31.08], [-2.87, -1.39, 31.08], [-1.45, 2.92, 30.1], [-3.28, 7.46, 29.54], [-6.41, -3.29, 28.64], [-8.3, -1.11, 28.64], [-3.79, -2.2, 28.62], [-2.81, 4.83, 28.62], [-9.45, 2.11, 27.99], [-1.22, 3.12, 27.02], [-2.35, 6.36, 26.35], [-4.23, 8.53, 26.35], [-7.84, 0.44, 26.35], [-0.77, 0.45, 26.35], [-7.39, -2.23, 25.64], [-9.26, 2.28, 24.77], [-8.38, -4.99, 24.05], [-2.18, 4.18, 24.06], [-1.74, -0.4, 24.06], [-8.82, -0.4, 24.06], [-3.33, 7.41, 23.4], [-7.2, -2.07, 22.44], [-8.33, 1.14, 21.77], [-2.13, 10.35, 21.8], [-1.72, 5.69, 21.83], [-2.75, -1.25, 21.82], [-1.25, 3.05, 21.05], [-3.18, 7.5, 20.41], [-6.3, -3.33, 19.07], [-8.34, -1.08, 19.56], [-3.94, -2.01, 19.37], [-2.79, 4.72, 19.37], [-9.29, 2.11, 19.0], [-3.41, 1.21, 31.42], [-4.39, 4.41, 30.84], [-4.43, -3.71, 30.84], [-5.91, 2.12, 31.08], [-6.91, -4.89, 31.08], [-5.49, -0.58, 30.1], [-7.32, 3.96, 29.54], [-2.37, 0.21, 28.64], [-4.26, 2.39, 28.64], [-7.83, -5.7, 28.62], [-6.85, 1.33, 28.62], [-5.41, 5.61, 27.99], [-5.26, -0.38, 27.02], [-6.39, 2.86, 26.35], [-8.28, 5.03, 26.35], [-3.8, 3.94, 26.35], [-4.81, -3.05, 26.35], [-3.35, 1.27, 25.64], [-5.22, 5.78, 24.77], [-4.33, -1.49, 24.05], [-6.22, 0.69, 24.06], [-5.78, -3.9, 24.06], [-4.78, 3.1, 24.06], [-7.35, 3.94, 23.34], [-3.18, 1.42, 22.47], [-4.32, 4.65, 21.77], [-6.21, 6.84, 21.69], [-5.74, 2.27, 21.71], [-6.75, -4.72, 21.7], [-5.3, -0.37, 21.02], [-7.17, 4.09, 20.16], [-2.17, 0.29, 19.64], [-4.19, 2.43, 19.25], [-7.77, -5.66, 19.32], [-6.78, 1.3, 19.34], [-5.3, 5.91, 18.71]], "largest_force_eV_per_A": 0.037}, "notes_on_the_results": {"warnings": ["The joined cell has rearranged, moving an atom of Al in NiAl by 2.4 Å, and another search could end elsewhere.", "The crystals have begun to react or mix, and the values include that. These atoms have lost at least half of their shortest bonds to their own crystal, and are bonded to the other: 1 Ni of NiAl (from Al to Ge)."]}, "run_times": ["structure search with the learned potential PET-MAD and D3 (170 atoms): 492 s on 16 vCPUs (AMD EPYC).", "r²SCAN+rVV10 relaxation of a slab in our DFT code, 7 runs (72 to 170 atoms): 82 to 915 s each on 16 vCPUs (Intel Xeon).", "r²SCAN+rVV10 single point of a slab in our DFT code, 3 runs (170 atoms): 594 to 862 s each on 60 vCPUs (Intel Xeon).", "r²SCAN+rVV10 single point of a slab in our DFT code, 4 runs (72 to 98 atoms): 134 to 271 s each on 16 vCPUs (Intel Xeon)."]}